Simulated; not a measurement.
{"formula": "Ti2Sb", "space_group": "P4/nmm", "property": "relaxed structure and formation energy", "method": {"name": "r²SCAN", "program": "dft", "known_error": "On compounds other than oxides and halides in our tests, it missed measured formation enthalpies by 0.06 eV per atom and volumes by 1.6% on average. Its competing phases and elements may have used any of our builds. Put on one zero, their energies agreed within 0.13 meV per atom in nine of ten, but about one magnetic run in fifty ended in another state."}, "notes": ["The values with spin–orbit coupling rest on a further run, with no atom moved and the spins started along c. All the others leave it out.", "The hull is built from a list of measured and predicted phases of these elements, in the same method. Most of those were relaxed by a learned potential and then loosely by DFT, which in a few left the potential's cell as it was.", "In our tests the cohesive energies of 22 transition metals missed by 0.4 eV per atom on average, and a compound carries its elements' errors in proportion.", "The states at the Fermi level are averaged over about 0.1 eV.", "A label such as Ti1 counts that element's sites, in the structure's order.", "The formation energy is relative to ω-Ti (lower in r²SCAN than its usual form) and rhombohedral Sb."], "caution": "Some of these results are doubtful; see the notes after them.", "structure": {"origin_choice": 2, "cell": {"a": 3.956, "c": 7.328}, "sites": [["Ti", "2a", 0.75, 0.25, 0], ["Ti", "2c", 0.25, 0.25, 0.3413], ["Sb", "2c", 0.25, 0.25, 0.7231]], "relaxed_in": "r²SCAN", "before_relaxation": {"source": "a calculated one from the Alexandria database", "space_group": "C2/m", "cell": {"a": 5.477, "b": 5.47, "c": 7.582, "beta": 91.41}, "sites": [["Ti", "4g", 0, 0.2488, 0], ["Ti", "4i", 0.233, 0, 0.6384], ["Sb", "4i", 0.2608, 0, 0.2722]]}}, "values": {"formation_energy_eV_per_atom": -0.534, "energy_above_hull_meV_per_atom": 17, "cohesive_energy_eV_per_atom": 4.51, "band_gap_eV": 0.0, "states_at_fermi_level_per_eV_per_atom": 0.75, "unenhanced_sommerfeld_coefficient_mJ_per_K2_per_mol_of_atoms": 1.76, "density_g_per_cm3": 6.3, "volume_Å3_per_atom": 19.12, "magnetic_order": "antiferromagnetic", "kind_of_order_is_decided_in_this_method": true, "net_moment_μB_per_formula_unit": 0.0, "formation_energy_with_spin_orbit_eV_per_atom": -0.533, "band_gap_with_spin_orbit_eV": 0.0, "states_at_fermi_level_with_spin_orbit_per_eV_per_atom": 0.75, "dimensions_of_bonding": 3, "is_polar": false, "nearest_neighbours_Å": {"Ti–Sb": 2.8, "Ti–Ti": 2.8}, "neighbours": {"Ti1": "8 Ti (4 at 2.80 and 4 at 3.19 Å) and 4 Sb at 2.83 Å [cuboctahedron]", "Ti2": "5 Sb (1 at 2.80 and 4 at 2.84 Å) and 4 Ti at 3.19 Å", "Sb": "9 Ti (1 at 2.80, 4 at 2.83 and 4 at 2.84 Å)"}, "shortest_distances_of_other_pairs_Å": {"Sb–Sb": 3.96}, "lowest_mixture_of_other_formulas": [{"formula": "Ti11Sb5", "space_group": "I422", "share_of_atoms": 0.667, "formation_energy_eV_per_atom": -0.504, "structure_is_by_analogy": true}, {"formula": "Ti5Sb3", "space_group": "Pnma", "share_of_atoms": 0.333, "formation_energy_eV_per_atom": -0.562, "structure_is_from": "the Materials Project"}], "energy_above_that_mixture_meV_per_atom": -11}, "notes_on_the_results": {"notes": ["DFT reaches this structure both by itself and after a learned potential has taken the relaxation's first steps. No distortion of lower symmetry was looked for, except any that an order of spins or orbitals brings, so the crystal may be unstable against one.", "The crystal's relaxation began in space group C2/m with 6 atoms in the primitive cell, and ended within 0.03 Å of the higher symmetry of space group P4/nmm.", "The crystal lies 17 meV per atom above another structure of this formula, one from our own calculations in space group Cmce. That structure has a formation energy of −0.551 eV per atom and 18.9 Å³ per atom, and is listed with 12 atoms in its primitive cell. On its own mesh of k-points, that structure's gap is zero in r²SCAN (a full calculation may find another magnetic order, and a gap that differs by about 1 eV).", "Only some starts reach its moments, and DFT often gives such a metal moments that the real one lacks, so this one's may not be real."]}, "run_times": {"relaxation_and_ground_state": ["The learned potential PET-MAD, first guess at the structure, which DFT may not use (6 atoms): 14 s on 4 vCPUs (AMD EPYC).", "r²SCAN single point, 14 runs (6 atoms): from 9 s (96 k-points, spin-polarised) to 25 s (392 k-points, spin-polarised, light settings) on 4 vCPUs (AMD EPYC), summing to 4.2 min.", "r²SCAN single point, 16 runs (spin-polarised): from 9 s (12 atoms, 196 k-points, light settings) to 40 s (12 atoms, 400 k-points) on 16 vCPUs (AMD EPYC), summing to 5.1 min.", "r²SCAN relaxation, 7 runs (spin-polarised): from 32 s (6 atoms, 384 k-points, 10 steps) to 1.9 min (12 atoms, 400 k-points, 11 steps) on 16 vCPUs (AMD EPYC), summing to 7.7 min.", "r²SCAN relaxation (6 atoms, 128 k-points, 4 steps): 10 s on 4 vCPUs (AMD EPYC).", "r²SCAN single point (6 atoms, 384 k-points, spin-polarised, light settings): 4.1 min on 4 vCPUs (AMD EPYC).", "r²SCAN single point with band energies (12 atoms, 400 k-points, bands at 261 k-points, spin-polarised): 36 s on 16 vCPUs (AMD EPYC).", "r²SCAN single point with density of states (12 atoms, 100 k-points, 800-point k-mesh for the density of states, spin-polarised): 25 s on 16 vCPUs (AMD EPYC).", "r²SCAN+SOC single point with density of states (12 atoms, 100 k-points, 800-point k-mesh for the density of states): 88 s on 16 vCPUs (AMD EPYC).", "Together these used 4.6 vCPU-hours."]}}